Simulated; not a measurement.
{"formula": "Ti2VAl", "space_group": "Fm-3m", "property": "relaxed structure and formation energy", "method": {"name": "r²SCAN", "program": "dft", "known_error": "On magnetic metals in our tests, it missed measured formation enthalpies by 0.08 eV per atom and volumes by 2% on average. Its competing phases and elements may have used any of our builds. Put on one zero, their energies agreed within 0.13 meV per atom in nine of ten, but about one magnetic run in fifty ended in another state."}, "notes": ["A learned potential took the relaxation's first steps, and DFT finished it. No distortion of lower symmetry was looked for, except any that an order of spins or orbitals brings, so the crystal may be unstable against one.", "The hull is built from a list of measured and predicted phases of these elements, in the same method. Most of those were relaxed by a learned potential and then loosely by DFT, which in a few left the potential's cell as it was.", "In our tests the cohesive energies of 22 transition metals missed by 0.4 eV per atom on average, and a compound carries its elements' errors in proportion.", "The states at the Fermi level are averaged over about 0.1 eV.", "The formation energy is relative to ω-Ti (lower in r²SCAN than its usual form), bcc V and fcc Al.", "r²SCAN can give a metal moments that are too large, or that the real one lacks, and can choose the wrong order."], "values": {"formation_energy_eV_per_atom": -0.265, "energy_above_hull_meV_per_atom": 25, "cohesive_energy_eV_per_atom": 4.67, "band_gap_eV": 0.0, "states_at_fermi_level_per_eV_per_atom": 0.54, "unenhanced_sommerfeld_coefficient_mJ_per_K2_per_mol_of_atoms": 1.26, "density_g_per_cm3": 4.51, "volume_Å3_per_atom": 15.99, "magnetic_order": "ferromagnetic", "kind_of_order_is_decided_in_this_method": true, "net_moment_μB_per_formula_unit": 1.77, "dimensions_of_bonding": 3, "is_polar": false, "nearest_neighbours_Å": {"Ti–Al": 2.75, "Ti–V": 2.75}, "neighbours": {"Ti": "4 Al at 2.75 Å, 4 V at 2.75 Å and 6 Ti at 3.17 Å", "V": "8 Ti at 2.75 Å and 6 Al at 3.17 Å", "Al": "8 Ti at 2.75 Å and 6 V at 3.17 Å"}, "lowest_mixture_of_other_formulas": [{"formula": "Ti3Al", "space_group": "P6_3/mmc", "share_of_atoms": 0.667, "formation_energy_eV_per_atom": -0.296, "structure_is_from": "the Materials Project"}, {"formula": "V3Al", "space_group": "Fm-3m", "share_of_atoms": 0.333, "formation_energy_eV_per_atom": -0.278, "structure_is_from": "our own calculations"}], "energy_above_that_mixture_meV_per_atom": 25}, "structure": {"cell": {"a": 6.348}, "sites": [["Ti", "8c", 0.25, 0.25, 0.25], ["V", "4a", 0, 0, 0], ["Al", "4b", 0.5, 0.5, 0.5]], "relaxed_in": "r²SCAN", "before_relaxation": {"source": "a calculated one from the Alexandria database", "space_group": "Fm-3m", "cell": {"a": 6.326}, "sites": [["Ti", "8c", 0.25, 0.25, 0.25], ["V", "4a", 0, 0, 0], ["Al", "4b", 0.5, 0.5, 0.5]]}}, "notes_on_the_results": {"notes": ["Another structure of this formula, one built by analogy with a form of Ti₂NbAl, in space group Cmcm, lies 22 meV per atom below the crystal. That structure has a formation energy of −0.287 eV per atom and 16.0 Å³ per atom, and is listed with 8 atoms in its primitive cell. On its own mesh of k-points, that structure's gap is zero in r²SCAN."]}, "run_times": {"relaxation_and_ground_state": ["The learned potential PET-OMat, first guess at the structure, which DFT may not use (4 atoms): 8 s on 4 vCPUs (Intel Xeon).", "r²SCAN single point, 7 runs: from 4 s (4 atoms, 5×5×5 k-mesh, spin-polarised) to 12 s (8 atoms, 432 k-points, spin-polarised, light settings) on 4 vCPUs (AMD EPYC), summing to 47 s.", "r²SCAN single point, 3 runs (spin-polarised): from 7 s (16 atoms, 256 k-points, light settings) to 15 s (8 atoms, 864 k-points) on 16 vCPUs (AMD EPYC), summing to 33 s.", "r²SCAN relaxation (4 atoms, 9×9×9 k-mesh, spin-polarised, 6 steps): 12 s on 4 vCPUs (AMD EPYC).", "r²SCAN relaxation, 2 runs (spin-polarised): 10 s (4 atoms, 15×15×15 k-mesh, 4 steps) and 13 s (8 atoms, 338 k-points, 6 steps) on 16 vCPUs (AMD EPYC).", "r²SCAN single point with band energies (4 atoms, 15×15×15 k-mesh, bands at 132 k-points, spin-polarised): 17 s on 4 vCPUs (AMD EPYC).", "Together these used 21 vCPU-minutes."]}}